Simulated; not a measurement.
{"formula": "Ba2Au6AlSi", "space_group": "Immm", "property": "Bader charges", "method": {"name": "r²SCAN, with Bader's analysis of the density", "program": "our DFT code", "known_error": "In our tests on over 100 crystals, our DFT code's and VASP's mean charges of an element differed by 0.01 e in the median, and by about 0.3 e at most, in perchlorates, where our DFT code's match a calculation with all the electrons."}, "notes": ["A Bader charge is not an oxidation state: in a salt it's usually smaller, and in an alloy it also counts how the atoms share the space.", "Our own script averages the atoms' charges, and gives any maximum of the density on a bond between two like atoms of a non-metal or metalloid to those atoms.", "Electrons between the atoms, as in an electride, count as an atom's unless the density has a maximum there.", "The values leave out spin–orbit coupling."], "values": {"mean_charges_e": {"Ba": 1.42, "Au": -0.95, "Al": 1.92, "Si": 0.96}, "mean_basin_volumes_Å3": {"Ba": 26.8, "Au": 28.8, "Al": 6.7, "Si": 11.7}}, "structure": {"cell": {"a": 6.859, "b": 7.03, "c": 10.167}, "sites": [["Ba", "4i", 0, 0, 0.2115], ["Au", "4j", 0.5, 0, 0.2544], ["Au", "8n", 0.2945, 0.2983, 0], ["Al", "2b", 0, 0.5, 0.5], ["Si", "2d", 0.5, 0, 0.5]], "relaxed_in": "r²SCAN", "starting_structure": "a calculated one from the Alexandria database"}, "ground_state": {"method": "r²SCAN", "program": "our DFT code", "energy_above_hull_meV_per_atom": 72, "magnetic_order": "none"}, "run_times": {"this_property": ["Our DFT code, r²SCAN single point with Bader charges (10 atoms, 384 k-points): 71 s on 4 vCPUs (AMD EPYC)."]}}